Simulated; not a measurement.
{"film": "amorphous InGaZnO₄", "defect": "one H in an oxygen vacancy", "series": "Single H atoms in oxygen vacancies in amorphous InGaZnO₄, from site to site", "method": "Plane-wave PAW DFT in our DFT code, at the one k-point (¼, ¼, ¼) and at the film's own fixed lattice. r²SCAN found the structures, with the middle of a smooth cutoff at 330 eV in the searches and then at 540 eV. HSE06, DD-PBE0 and HISS are single points at those structures, at 510 eV. DD-PBE0 has 1/ε∞ = 0.276 of exact exchange, by the film's calculated ε∞, and HISS is a double range-separated hybrid. An even number of electrons was relaxed without spin, and then tested for a lower magnetic state in r²SCAN, but in the hybrids only at saddles with a narrow gap. \"HSE06, relaxed\" is no single point, but has each structure converged again in HSE06. At each charge DFT relaxed starting structures about the site, and for a full shell that stayed there a learned potential proposed more. The lowest form at the site was taken, which needn't be the lowest in the cell. Where hops were searched, it then settled, step by step, into any lower minimum that it reaches with its electrons kept, either over less than 0.2 eV or, if that minimum is no hop away, by a way no higher than its lowest hop. Values are for the settled form unless they say otherwise. Only forms with the H on metal were searched, and a hydroxyl beside trapped electrons may lie lower. Further electrons count as the defect's if a metal within 4.2 Å of the H has a good share of them, so their trap may be a new bond beside it. Some starts at −1 moved metals or an O by 1 to 3 Å to make room for one, and how fast such a form arises is unknown. The learned potential followed up only the first round of those starts, and only where that gave a new or lower form. A formation energy has the Fermi level at the conduction edge, counts O from ½O₂ and H from ½H₂ at rest, and has Kumagai and Oba's correction for a charge's images. A level (q/q′) is the Fermi level at which those charges tie. Levels are counted from the same method's conduction edge in the perfect cell, with its atoms at rest, so a negative one is in the gap and a positive one in the band. That edge is at Γ, from a 2×2×2 mesh. Electrons that spread over more than a quarter of the atoms are the band's, and give no value. Atoms' shares and charges, lengths and harmonic wavenumbers are r²SCAN's. A free energy adds the ideal gas and three modes for each atom that comes or goes, and no other change in the film's vibrations or edges. To see whether the glass itself had relaxed, each full shell's form was undone, with any missing O put back in the best of up to 25 holes. A form one hop away wasn't, and may include such a gain. It's the end of one of the lowest few hops, and others may end lower. In, Ga and Zn count as bonded to O within 2.65, 2.35 and 2.5 Å, and to H within 2.45, 2.2 and 2.25. A bond to O is broken or made if it passes that by 0.15 Å on both sides. Coordinates are in Å from the O, the vacant site, the H or the middle of two H.", "film's_making": "The film is modelled by 8 cubic, periodic and stoichiometric cells of 168 atoms, with no surface and no hydrogen of their own. A learned potential cooled each from a melt, at 10 K/ps from 1,900 to 700 K, at no pressure. r²SCAN relaxed the cells to zero pressure, though a cube keeps a shear stress of about 1 GPa, and aged them: it put a vacancy (neutral, and +2) or a proton at each O, or a hydride beside each metal atom, relaxed, undid that and relaxed again, and kept any form that was over 0.04 eV lower with no O–O or metal–metal bond. A wider search can still find lower ones. A sputtered or ALD film isn't made so, and its structure may differ.", "known_errors": "At 34 sites r²SCAN's search was repeated with twice the effort and another seed. Of their 60 forms, 49 kept their energy within 0.05 eV. Seven came out lower, by up to 0.4 eV (about 30% of r²SCAN's gap), and four higher, by up to 0.75. Forms in five compositions were relaxed again in cells eight times as large, in r²SCAN at the lower cutoff and with no new search. Some bare vacancies then gave their electrons to the band, and fell by 0.4 to 1.5 eV (30% of r²SCAN's gap or more), so the small cell can hold forms that a film wouldn't. They were all three neutral ones whose filled level lay within 0.3 eV of the conduction edge, three of 13 from there to 0.7, and seven of nine at +1 within 0.6, but none of 13 deeper forms. With electrons kept at the defect, 39 levels moved by 0.05 eV (root mean square; 4% of that gap), and 81 formation energies by 0.06, but 20 others, in which more than five atoms move over 0.5 Å, by 0.18 (15%). At the same structures, 16 r²SCAN levels differed in VASP by 0.04 eV, and 40 formation energies by 0.07 (root mean squares; 3 and 5% of the gap). From each method's conduction edge, 29 levels lay on average 0.57 eV higher in r²SCAN than in the RPA with G₀W₀'s edge, and 0.40 higher in HSE06 (19 and 14% of G₀W₀'s gap). DD-PBE0's and HISS's differed from the RPA's by 2 and 5% of it (root mean squares), though their gaps are 17% wider. Those tests were made before starts that rearrange the film were added at −1. With about twice the starts, that form's energy then stayed within 0.05 eV at 11 of 16 sites, fell at two, by up to 0.7 eV (about half of r²SCAN's gap), and rose at three, by up to 0.5. In cells eight times as large, 20 forms with two electrons trapped beside one H were relaxed again too. Five of the nine whose filled level lay over r²SCAN's conduction edge or within 0.3 eV of it gave them to the band, but none of 11 deeper ones. With their electrons kept, their levels moved by 0.05 eV (root mean square; 3% of r²SCAN's gap). ", "lab_check": "We found no measured thermodynamic level or formation energy of this defect in an amorphous film, so those and their trends with composition are unchecked. In crystalline ZnO, r²SCAN makes H on an O site a shallow donor, as is observed. Five of hydrogen's harmonic wavenumbers in crystalline ZnO and In₂O₃ were 5.3% from measured ones in r²SCAN (root mean square, with the stretches' anharmonicity taken out), which just misses our bar of 5%. This defect's two were 8% low and 5% high. HSE06's gap of amorphous InGaZnO₄ is 21% under measured ones, and DD-PBE0's and HISS's are 8 to 9% over.", "cell": {"atoms": "In24 Ga24 Zn24 O96", "side_Å": 12.92, "film's_density_g/cm³": 5.84}, "site": "cell 3, site 145 (Ga2Zn), an O that was chosen at random, apart from its cell's others, but its defect then led to a lower form of the cell, in which it needn't be a typical one", "that_O_in_the_perfect_film": {"its_metals_(and_how_many_O_each_has)": "Ga at 1.85 Å (4 O), Ga at 1.87 Å (5 O), Zn at 2.16 Å (5 O)", "Bader_charge_e": -1.3, "electron's_potential_energy_over_the_mean_at_O_eV": 0.36, "atoms_within_3.5_Å_xyz": "O 0.00 0.00 0.00; Ga 1.40 0.54 1.08; Ga -0.76 -1.67 0.36; Zn -0.94 1.93 0.18; O 1.06 2.39 1.08; O 0.80 -0.07 2.72; O -1.71 1.39 1.94; O -2.62 -1.35 -0.32; O 0.85 -2.63 1.16; Ga -1.04 -0.08 2.86; O -1.67 -1.66 2.08; O -2.16 1.94 -1.39; O 3.22 0.37 0.83; O -0.73 -3.21 -0.80; O -1.37 -1.41 -2.78; O 2.74 0.15 -2.10"}, "cell's_gap_eV": {"r²SCAN": 1.25, "HSE06": 2.4, "DD-PBE0": 3.36, "HISS": 3.31, "HSE06, relaxed": 2.45}, "calculated_static_permittivity_in_the_correction": 13.1, "charges": [{"charge": "+1", "starting_structures": "25", "hydrogen_is": "H on metal", "hydrogen": [{"nearest_O_Å": 2.774, "its_metals": "Ga at 1.57 Å (4 O)", "Bader_charge_e": -0.41}], "from_the_chosen_site_Å": 0.4, "film's_change": {"furthest_move": "Ga by 1.14 Å", "move_over_0.5_Å": "1 Ga, 1 Zn and 1 O", "bonds_broken": "1 Zn–O", "bonds_made": "1 Ga–O and 1 Zn–O"}, "atoms_within_3.5_Å_xyz": "H 0.00 0.00 0.00; Ga -0.67 -1.36 0.44; Zn -0.93 2.58 0.36; O -2.57 -1.00 -0.25; O 0.93 -2.36 1.25; O 0.84 0.15 2.80; O -1.60 -1.35 2.14; O -0.67 -2.87 -0.72; O -1.66 1.67 1.92; Ga -1.01 0.24 2.88; O -1.28 -1.05 -2.72; Ga 1.96 1.38 2.09; Zn 0.44 -2.19 -2.43; O 1.09 2.83 1.35; O -2.04 2.32 -1.26; In -2.83 0.41 -1.85; O 2.19 -2.19 -1.47", "H's_wavenumbers_cm⁻¹": [1809, 696, 602], "formation_energy_eV": {"r²SCAN": 2.62, "HSE06": 2.67, "DD-PBE0": 3.07, "HISS": 3.16, "HSE06, relaxed": 2.7}, "of_which_the_images'_correction_in_r²SCAN_eV": 0.1, "to_add_for_a_free_energy_eV": {"note": "Those two gases can't be in equilibrium together. In H₂, water sets a far lower potential for O, which wasn't calculated."}}, {"charge": "0", "starting_structures": "12, of which 3 gave electrons to the conduction band", "hydrogen_is": "H on metal", "hydrogen": [{"nearest_O_Å": 2.848, "its_metals": "Ga at 1.57 Å (4 O)", "Bader_charge_e": -0.41}], "trapped_electrons": {"of_the_highest_filled_level": "Ga with 3 O has 22% (and gains 0.49 e), Zn with 3 O has 17% (and gains 0.28 e)", "closest_of_those_metals": "Ga–Zn at 2.86 Å, against 3.04 in the perfect film"}, "from_the_chosen_site_Å": 0.49, "film's_change": {"furthest_move": "O by 2.22 Å", "move_over_0.5_Å": "3 O, 4 Zn and 1 Ga", "bonds_broken": "1 In–O, 1 Ga–O and 4 Zn–O", "bonds_made": "1 In–O, 1 Ga–O and 6 Zn–O"}, "trapped_electrons'_Kohn–Sham_level_eV": {"r²SCAN": -1.21, "HSE06": -1.97, "DD-PBE0": -2.88, "HISS": -2.71, "HSE06, relaxed": -1.76}, "formation_energy_eV": {"r²SCAN": 3.93, "HSE06": 3.95, "DD-PBE0": 3.97, "HISS": 4.22, "HSE06, relaxed": 3.89}}, {"charge": "−1", "starting_structures": "109, of which 52 gave electrons to the conduction band, 1 trapped their charge elsewhere in the film and 5 went to another place or bonding", "hydrogen_is": "H on metal", "hydrogen": [{"nearest_O_Å": 2.856, "its_metals": "Ga at 1.56 Å (4 O)", "Bader_charge_e": -0.4}], "trapped_electrons": {"of_the_highest_filled_level": "Ga with 3 O has 21% (and gains 0.71 e), Zn with 3 O has 19% (and gains 0.49 e)", "closest_of_those_metals": "Ga–Zn at 2.47 Å, against 3.04 in the perfect film"}, "from_the_chosen_site_Å": 0.5, "film's_change": {"furthest_move": "O by 2.29 Å", "move_over_0.5_Å": "5 O, 4 Zn and 1 Ga", "bonds_broken": "1 In–O, 1 Ga–O and 4 Zn–O", "bonds_made": "2 In–O, 1 Ga–O and 6 Zn–O"}, "atoms_within_3.5_Å_xyz": "H 0.00 0.00 0.00; Ga -0.62 -1.35 0.48; O 0.94 -2.34 1.35; Zn -0.64 2.77 0.42; O -2.68 -1.01 -0.23; O -1.57 -1.27 2.14; O -0.70 -2.84 -0.66; O -1.55 1.74 1.89; Ga -0.94 0.30 2.88; O 0.91 0.22 2.94; O 2.14 -1.94 -1.26; O -1.45 -1.05 -2.66; Zn 0.41 -2.17 -2.33; O -2.00 2.23 -1.31; In -2.90 0.37 -1.81; Ga 2.09 1.48 2.35; O 2.78 0.81 -1.95", "H's_wavenumbers_cm⁻¹": [1881, 670, 609], "trapped_electrons'_Kohn–Sham_level_eV": {"r²SCAN": -0.79, "HSE06": -1.48, "DD-PBE0": -2.35, "HISS": -2.07, "HSE06, relaxed": -1.49}, "formation_energy_eV": {"r²SCAN": 3.29, "HSE06": 3.04, "DD-PBE0": 2.65, "HISS": 2.91, "HSE06, relaxed": 3.0}, "of_which_the_images'_correction_in_r²SCAN_eV": 0.02, "to_add_for_a_free_energy_eV": {"note": "Those two gases can't be in equilibrium together. In H₂, water sets a far lower potential for O, which wasn't calculated."}}], "level_(+1/−1)_from_the_conduction_edge_eV": {"r²SCAN": 0.34, "HSE06": 0.18, "DD-PBE0": -0.21, "HISS": -0.12, "HSE06, relaxed": 0.15}, "stable_charge_at_the_conduction_edge,_before_any_hop": {"r²SCAN": "+1", "HSE06": "+1", "DD-PBE0": "−1", "HISS": "−1", "HSE06, relaxed": "+1"}, "those_methods_agree_on_it": false, "notes": ["Adding this defect and undoing it lowered the cell by 0.18 eV in r²SCAN, so the search began again from the lower cell, in which the chosen O may have moved, and all values are counted from that.", "At charge −1, the film doesn't go back once the defect is undone, but in r²SCAN stays 0.57 eV over where it began."], "note_on_the_runs": "A run of rough relaxations has up to four, with the time of all and the steps of the longest.", "run_times": ["rough r²SCAN relaxations of a search, in our DFT code, 96 runs (168 atoms): 67 to 2,787 s each on 4 vCPUs (AMD EPYC, AMD EPYC 9755, Intel Xeon).", "relaxations with a learned potential, and not DFT, 4 runs (168 atoms): 7 to 9 s each on one shared H100.", "rough r²SCAN relaxations of a search, in our DFT code, 21 runs (168 atoms): 49 to 723 s each on 8 vCPUs (AMD EPYC).", "r²SCAN relaxation and single point, in our DFT code, 7 runs (168 atoms): 147 to 684 s each on 8 vCPUs (AMD EPYC, AMD EPYC 9755).", "single points in HSE06, DD-PBE0, HISS, with the search for lower states, in our DFT code, 3 runs (168 atoms): 41 to 174 s each on one H100.", "HSE06 relaxation and single point, in our DFT code, 3 runs (168 atoms): 25 to 78 s each on one H100.", "single points in HSE06, DD-PBE0, HISS, with the search for lower states, in our DFT code, 2 runs (168 atoms): 44 to 52 s each on one H200.", "HSE06 relaxation and single point, in our DFT code, 2 runs (168 atoms): 24 to 25 s each on one H200.", "r²SCAN force constants by finite differences, in our DFT code, 3 runs (168 atoms): 241 to 310 s each on 8 vCPUs (AMD EPYC, AMD EPYC 9755).", "the molecule O₂ in each method, in our DFT code (2 atoms): 231 s on 8 vCPUs (AMD EPYC).", "the molecule H₂ in each method, in our DFT code (2 atoms): 114 s on 8 vCPUs (AMD EPYC).", "single points in r²SCAN, HSE06, DD-PBE0, HISS, with the search for lower states, in our DFT code (168 atoms): 127 s on one H200.", "single points in HSE06, with the search for lower states, in our DFT code (168 atoms): 46 s on one H200."]}